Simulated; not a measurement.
{"material": "Pnma NiSi(011) on Pnma NiGe(011)", "family": "joints between two conductors", "design": {"substrate": "NiGe", "film": "NiSi", "fit": 1}, "method": "One abrupt interface between two stoichiometric slabs in vacuum, at 0 K, with the film strained to the substrate. Indices are on the axes of each space group's standard setting. Each crystal was relaxed beforehand in r²SCAN+rVV10 in VASP. The learned potential PET-MAD ranked its faces and endings, and with D3 chose the arrangement, and but for magnetic metals and some other magnets set the film's thinning and inner displacements and each slab's far face, which DFT holds as they are. r²SCAN+rVV10 in our DFT code (PAW, 480 eV, dipole correction) relaxed up to 6 Å on each side of the interface, and the same atoms of each slab alone, for up to three pairs of endings. The values are those of the pair with the highest work of separation less the cost of its two cuts, which is the potential's less what the bare slabs gain in DFT.", "check_against_measurements": {"summary": "The works were compared with published values for 30 pairs. The 6 pairs of solid elements, whose values rest on estimated surface energies, were 0.27 J/m² off (root mean square), but the 24 of a metal on a carbide, nitride or boride, mostly measured as liquid drops and then raised by 28% (the median by which the solid metals' calculated surface energies exceed their liquids' measured surface tensions), were 1.3 J/m² too high on average, and their differences hardly beat predicting none (1.15 against 1.26 J/m²). The work functions of 41 faces, nearly all of elements, were 0.31 eV off, and 0.11 eV too low on average. Works between other compounds, and the distance, are unchecked. About a fifth of the library was added after this comparison: most of its magnets, ordered alloys and semimetals, every crystal of over 24 atoms, and those with Pr, Nd or a noble gas.", "properties": {"work of separation": {"bar": "missed, with an error in a change of 1.18 J/m², against a bar of 0.45 and 1.44 for predicting no change", "least_change_taken_as_resolved": "1.45 J/m²"}, "contact potential": {"bar": "missed, with an error in a change of 0.41 eV, against a bar of 0.30 and 0.82 for predicting no change", "least_change_taken_as_resolved": "0.45 eV"}}}, "warnings": ["Nothing tests how far the two crystals would react in time, or whether this interface could be grown. Other faces, endings or oxygen contents can give very different values."], "substrate": {"formula": "NiGe", "space_group": "Pnma", "lattice_lengths_A": [5.315, 3.426, 5.777], "face": "(011)", "cells_in_the_ending": 1, "outer_planes_before_relaxing": "Ge₂, Ni₂ at 0.8 Å, Ni₂ at 1.2 Å, Ge₂ at 2.0 Å", "on_the_relaxed_bare_face": "each element's outermost atom lies at a depth of 0.0 Å for Ge and 0.9 Å for Ni", "bare_work_function_eV": 4.79}, "film": {"formula": "NiSi", "space_group": "Pnma", "lattice_lengths_A": [5.109, 3.329, 5.567], "face": "(011)", "cells_in_the_ending": 1, "outer_planes_before_relaxing": "Si₂, Ni₂ at 0.8 Å, Ni₂ at 1.1 Å, Si₂ at 1.9 Å", "on_the_relaxed_bare_face": "each element's outermost atom lies at a depth of 0.0 Å for Si and 0.7 Å for Ni", "note": "The lattice lengths are the unstrained crystal's, and the bare levels the strained film's.", "bare_work_function_eV": 4.83}, "fit": "1 cell of NiSi(011) on 1 of NiGe(011), with [100] along [100], in 35.7 Å² and 72 atoms; the film is strained by +4.0% and +3.5% in the plane and −2.8% along its normal", "values": {"work_of_separation_J_per_m2": 3.36, "shortest_distance_across_A": 2.32, "contact_potential_eV": 0.04}, "standard_errors": {}, "definitions": {"work_of_separation_J_per_m2": "The energy to part the interface into two relaxed slabs, with the film still strained.", "shortest_distance_across_A": "The shortest distance between an atom of the substrate and one of the film.", "contact_potential_eV": "The film's work function less the substrate's, on the bare faces that join."}, "search": ["the learned potential PET-MAD, with D3's dispersion, relaxed 32 placings, and has a work of separation of 3.52 J/m² for this one", "NiGe ends, before relaxing and in one cell of its face, in Ge₂, Ni₂ at 0.8 Å, Ni₂ at 1.2 Å, Ge₂ at 2.0 Å", "NiSi ends, before relaxing and in one cell of its face, in Si₂, Ni₂ at 0.8 Å, Ni₂ at 1.1 Å, Si₂ at 1.9 Å"], "other_endings": [], "bonding": "shortest distance across 2.32 Å (Si–Ni, the film's atom first); contacts within 1.17 times their covalent radii and 0.7 Å of both atoms' shortest: Si–Ni 11.2 per nm² at 2.32–2.37 Å, Ni–Ge 11.2 per nm² at 2.38–2.44 Å, Ni–Ni 5.6 per nm² at 2.72 Å", "structure": {"cell_A": [[5.315, 0.0, 0.0], [0.0, 6.716, 0.0], [0.0, 0.0, 38.4]], "symbols": "Ge Ge Ni Ni Ni Ni Ge Ge Ge Ge Ni Ni Ni Ni Ge Ge Ge Ge Ni Ni Ni Ni Ge Ge Ge Ge Ni Ni Ni Ni Ge Ge Si Si Ni Ni Ni Ni Si Si Si Si Ni Ni Ni Ni Si Si Si Si Ni Ni Ni Ni Si Si Si Si Ni Ni Ni Ni Si Si Si Si Ni Ni Ni Ni Si Si", "substrate_atoms": 32, "positions_from_the_learned_potential_A": [[1.71, 6.66, 7.19], [0.95, 3.31, 7.2], [2.63, 1.95, 8.04], [0.03, 5.31, 8.04], [2.58, 4.66, 8.26], [0.08, 1.3, 8.26], [3.67, 6.65, 8.96], [4.31, 3.29, 8.97], [1.61, 1.51, 10.07], [1.05, 4.87, 10.07], [2.72, 3.47, 10.84], [5.26, 0.11, 10.84], [2.64, 6.29, 11.17], [0.02, 2.93, 11.16], [3.68, 1.53, 11.99], [4.29, 4.89, 11.99], [1.64, 3.22, 12.95], [1.02, 6.58, 12.95], [2.69, 5.19, 13.78], [5.29, 1.83, 13.78], [2.63, 1.26, 14.1], [0.03, 4.61, 14.1], [3.67, 3.23, 14.92], [4.31, 6.59, 14.92], [1.63, 4.93, 15.88], [1.03, 1.57, 15.88], [2.67, 0.18, 16.72], [5.3, 3.54, 16.72], [2.59, 2.98, 17.07], [0.07, 6.34, 17.07], [3.66, 4.96, 17.79], [4.31, 1.6, 17.79], [4.37, 2.52, 31.21], [3.61, 5.88, 31.2], [5.29, 0.53, 30.56], [2.69, 3.88, 30.56], [5.23, 4.52, 30.3], [2.74, 1.16, 30.3], [1.0, 2.54, 29.79], [1.66, 5.9, 29.78], [4.34, 1.18, 28.63], [3.63, 4.54, 28.63], [0.05, 5.91, 28.01], [2.61, 2.55, 28.01], [5.31, 3.14, 27.71], [2.66, 6.5, 27.71], [0.98, 1.16, 26.97], [1.68, 4.52, 26.97], [4.35, 6.35, 26.01], [3.62, 3.0, 26.01], [0.03, 4.35, 25.3], [2.63, 0.99, 25.3], [5.29, 1.54, 24.94], [2.68, 4.9, 24.93], [0.97, 6.25, 24.23], [1.69, 2.9, 24.23], [4.34, 4.74, 23.26], [3.63, 1.38, 23.26], [0.02, 2.75, 22.55], [2.64, 6.11, 22.55], [5.28, 6.69, 22.21], [2.69, 3.33, 22.21], [0.98, 4.7, 21.56], [1.68, 1.34, 21.56], [4.36, 3.25, 20.52], [3.62, 6.6, 20.52], [0.04, 1.25, 19.89], [2.62, 4.61, 19.89], [0.01, 5.21, 19.56], [2.65, 1.85, 19.56], [0.98, 3.22, 18.79], [1.67, 6.58, 18.79]], "relaxed_positions_A": [[1.71, 6.66, 7.19], [0.95, 3.31, 7.2], [2.63, 1.95, 8.04], [0.03, 5.31, 8.04], [2.58, 4.66, 8.26], [0.08, 1.3, 8.26], [3.67, 6.65, 8.96], [4.31, 3.29, 8.97], [1.61, 1.51, 10.07], [1.05, 4.87, 10.07], [2.72, 3.47, 10.84], [5.26, 0.11, 10.84], [2.64, 6.29, 11.17], [0.02, 2.93, 11.16], [3.68, 1.53, 11.99], [4.29, 4.89, 11.99], [1.65, 3.21, 12.96], [1.01, 6.57, 12.96], [2.69, 5.19, 13.79], [5.29, 1.83, 13.79], [2.63, 1.25, 14.12], [0.03, 4.6, 14.12], [3.67, 3.23, 14.96], [4.31, 6.58, 14.96], [1.64, 4.94, 15.91], [1.02, 1.58, 15.91], [2.67, 0.2, 16.76], [5.31, 3.56, 16.76], [2.59, 2.98, 17.12], [0.07, 6.34, 17.12], [3.66, 4.96, 17.84], [4.32, 1.61, 17.84], [4.37, 2.54, 31.27], [3.61, 5.9, 31.27], [5.29, 0.54, 30.62], [2.69, 3.9, 30.63], [5.24, 4.54, 30.36], [2.74, 1.18, 30.37], [1.0, 2.56, 29.85], [1.66, 5.91, 29.85], [4.34, 1.2, 28.69], [3.63, 4.56, 28.69], [0.05, 5.93, 28.08], [2.61, 2.57, 28.08], [5.31, 3.16, 27.77], [2.66, 6.52, 27.77], [0.98, 1.17, 27.04], [1.68, 4.53, 27.04], [4.35, 6.37, 26.07], [3.62, 3.01, 26.07], [0.03, 4.36, 25.36], [2.63, 1.0, 25.37], [5.29, 1.56, 25.0], [2.68, 4.92, 25.0], [0.97, 6.27, 24.29], [1.69, 2.91, 24.29], [4.35, 4.76, 23.32], [3.63, 1.4, 23.32], [0.02, 2.76, 22.61], [2.64, 6.12, 22.61], [5.28, 6.73, 22.28], [2.69, 3.37, 22.28], [0.97, 4.73, 21.61], [1.69, 1.37, 21.61], [4.35, 3.26, 20.58], [3.62, 6.62, 20.58], [0.04, 1.26, 19.94], [2.61, 4.62, 19.94], [0.01, 5.23, 19.61], [2.65, 1.87, 19.61], [0.98, 3.24, 18.84], [1.68, 6.59, 18.84]], "largest_force_eV_per_A": 0.018}, "run_times": ["structure search with the learned potential PET-MAD and D3 (72 atoms): 120 s on 16 vCPUs (Intel Xeon).", "r²SCAN+rVV10 relaxation of a slab in our DFT code, 3 runs (32 to 72 atoms): 76 to 148 s each on 16 vCPUs (AMD EPYC).", "r²SCAN+rVV10 single point of a slab in our DFT code, 3 runs (32 to 72 atoms): 30 to 108 s each on 16 vCPUs (AMD EPYC)."]}